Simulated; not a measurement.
{"material": "amorphous SiO₂/largely crystalline HfO₂ with an oxide layer of 75% V and 25% La", "family": "dipole layers between amorphous silica and largely crystalline hafnia", "design": {"dopant": "La", "codopant": "V", "share": 75}, "added_cations_1e14_per_cm2": {"La": 1.81, "V": 5.44}, "method": "Learned potentials made this structure. NEP89 quenched the two films, and PET-MAD relaxed them, and then, with every mass set to 25 u, melted the middle of the stack at 5000 K, held it at 3200 K for 4.5 ps, cooled it to 1400 K in 9 ps and then to 100 K, and relaxed it. r²SCAN at 500 eV (PAW, Γ point, dipole correction) then relaxed it for up to 12 steps, towards 0.12 eV/Å. Atoms tagged 0 stayed where the potentials put them, and those tagged 2 moved as one body. The undoped stacks' and crystalline oxides' values were calculated beforehand in the DFT code, with the same PAW files. A threshold shift is the vacuum step of a blank, which is the same stack with a layer of HfO₂, less this stack's.", "check_against_measurements": "This method missed its check: for six elements, differences between mean shifts were 0.32 V off, where 0.25 was allowed and predicting no change gives 0.44. That supports a large change's direction, and not its size. The other quantities are unchecked. No measured shift was compared for V.", "limits": "There is no silicon channel, gate metal or fixed charge, and the layer was put at the interface by hand. The potentials have no explicit long-range electrostatics. PET-MAD's energies favour large dipoles more than r²SCAN's do, so it probably exaggerates differences between layers. The slab's free faces can set its gap. The melt's height is fixed by an assumed volume for each oxide, which the added thickness mostly repeats.", "note": "This is one small glass. Its step scatters from glass to glass by 0.6 to 1.2 V, depending on the layer, so only the mean of many is a prediction. A state's shares are as the DFT code divides it among the atoms, and another division would give other shares.", "zero_of_the_shifts": "The blank only adds HfO₂ to HfO₂, which should shift nothing, yet its vacuum step lies 0.26 ± 0.05 V from that of the stack with no layer, for an unknown cause. So the zero of these shifts is unsure by about that much, and those from the blank were mostly more negative than the measured ones.", "threshold_shift_of_all_cells_V": {"mean": -0.343, "standard_error": 0.073, "cells": 127, "mean_from_the_stack_with_no_layer": -0.077}, "r2SCAN": {"vacuum_step_hafnia_less_silica_eV": -0.816, "slab_gap_eV": 1.915, "highest_filled_state_shares": {"Si": 0.0, "O": 0.94, "Hf": 0.06, "V": 0.0, "La": 0.0}, "lowest_empty_state_shares": {"Si": 0.0, "O": 0.25, "Hf": 0.03, "V": 0.71, "La": 0.01}, "threshold_shift_V": 0.194, "largest_force_left_eV_per_angstrom": 0.104, "dopants": {"La": {"effective_coordination_number": 6.33, "oxygen_bond_angstrom": 2.504, "share_of_its_oxygens_on_Si": 0.38, "share_of_its_oxygens_on_Hf": 0.46}, "V": {"effective_coordination_number": 3.68, "oxygen_bond_angstrom": 1.721, "share_of_its_oxygens_on_Si": 0.22, "share_of_its_oxygens_on_Hf": 0.43}}, "Si_O_Si_bridges": 43, "oxygens_on_one_Si": 10, "O_O_bonds": 0}, "structure_from_the_learned_potentials": {"cell_angstrom": [10.5, 10.5, 30.0], "elements": "Si O O Si Si O O O O Si O O O Si O Si O Si O O O O Si O Si Si Si Si O O Si O O O Si Si Si Si O O O O Si O O O Si O O O O O O O O Si O O O O O O O O O Si O Si O Si O Si O O O Hf O O Hf O Hf Hf Hf O O Hf Hf O Hf O O O Hf O Hf O O O O O Hf Hf O O Hf O Hf O O O O O O Hf Hf O O Hf O O O O O Hf O Hf O O O Hf O Hf O O O Hf Hf O O Hf O O O O V V O O O La O La V O O O O O O O O V V O O O O O V O", "tags": "01111010111010101101110001110011001101001000010100111111110111100010000121221121212121122221121111212221221111211112212212112222221221121211212111111111111111111111111111", "positions_angstrom": [[6.169, 8.598, 8.476], [0.59, 0.251, 11.305], [9.798, 3.112, 9.854], [9.776, 10.092, 10.7], [8.068, 3.996, 13.491], [3.147, 6.063, 6.716], [2.712, 5.349, 11.003], [7.966, 6.501, 5.973], [5.353, 8.181, 9.792], [8.02, 8.216, 12.006], [8.929, 2.634, 13.809], [3.481, 0.656, 8.136], [6.529, 3.994, 13.98], [1.668, 5.991, 7.407], [6.438, 8.344, 12.167], [1.436, 3.488, 6.107], [2.136, 9.63, 13.045], [1.649, 0.539, 12.474], [7.749, 8.847, 8.667], [3.657, 0.508, 18.95], [4.944, 1.204, 10.167], [1.469, 7.656, 11.301], [9.06, 3.06, 6.453], [9.16, 4.525, 7.097], [2.323, 1.757, 8.324], [9.919, 4.101, 11.141], [4.136, 5.014, 11.657], [1.52, 6.29, 10.439], [2.502, 4.258, 5.094], [5.231, 5.897, 5.316], [8.867, 7.898, 9.327], [8.476, 4.345, 11.921], [0.892, 1.212, 8.845], [1.892, 6.64, 8.886], [5.25, 7.657, 11.304], [0.067, 2.724, 13.732], [6.396, 6.218, 6.46], [3.375, 0.156, 17.336], [6.425, 4.864, 7.398], [9.197, 1.808, 7.486], [8.798, 7.604, 13.278], [5.918, 7.503, 7.316], [6.14, 3.351, 6.82], [2.119, 2.193, 6.771], [5.834, 2.175, 7.89], [2.879, 2.728, 9.512], [3.899, 4.96, 5.744], [3.908, 8.078, 12.042], [10.445, 3.09, 5.513], [4.702, 3.563, 6.072], [2.085, 7.106, 13.785], [2.868, 1.436, 11.882], [0.125, 5.467, 10.612], [0.401, 3.517, 12.332], [5.302, 6.027, 11.197], [3.788, 2.184, 10.77], [4.516, 3.479, 11.393], [8.989, 0.677, 9.809], [7.493, 2.953, 5.938], [3.982, 5.183, 13.28], [8.288, 7.276, 10.712], [10.119, 8.839, 9.719], [0.833, 1.289, 13.67], [9.209, 6.753, 8.304], [0.376, 6.528, 6.486], [5.028, 0.92, 8.555], [8.722, 9.656, 11.84], [9.854, 1.72, 8.969], [5.696, 10.062, 8.055], [9.309, 6.097, 6.856], [1.32, 4.409, 7.467], [2.384, 8.095, 12.591], [7.381, 10.09, 23.088], [0.532, 5.61, 19.481], [2.127, 2.355, 24.854], [5.631, 3.726, 23.378], [7.402, 5.639, 19.333], [3.961, 3.238, 19.351], [3.883, 6.31, 24.481], [2.062, 8.666, 21.279], [2.131, 3.725, 23.381], [3.859, 7.526, 17.357], [9.13, 8.977, 23.381], [5.624, 0.876, 20.987], [5.634, 5.165, 24.904], [7.28, 1.898, 20.844], [0.525, 7.118, 20.895], [7.379, 7.565, 22.897], [0.383, 6.312, 24.481], [0.378, 7.564, 22.896], [9.131, 7.606, 24.854], [3.407, 8.398, 19.142], [2.003, 9.878, 19.592], [5.632, 10.415, 24.904], [2.286, 4.609, 19.512], [9.09, 0.881, 21.084], [10.386, 7.161, 15.474], [0.265, 0.557, 19.255], [2.128, 7.605, 24.856], [0.278, 3.179, 19.05], [2.13, 8.976, 23.382], [7.382, 6.311, 24.48], [3.876, 7.564, 22.898], [3.217, 1.586, 16.6], [0.381, 1.062, 24.479], [0.381, 10.089, 23.09], [0.331, 2.03, 20.782], [9.159, 6.18, 21.023], [2.113, 0.878, 20.983], [8.823, 5.127, 14.452], [0.377, 2.313, 22.894], [4.246, 6.213, 15.747], [6.91, 9.87, 16.927], [9.198, 4.744, 19.591], [7.283, 7.239, 20.81], [9.131, 10.415, 24.904], [3.874, 2.313, 22.895], [5.627, 4.628, 19.482], [0.382, 4.841, 23.091], [2.132, 10.414, 24.905], [2.026, 3.425, 21.164], [5.628, 2.356, 24.85], [2.325, 6.109, 21.038], [3.974, 7.348, 20.787], [2.134, 5.163, 24.906], [3.881, 1.062, 24.479], [9.128, 2.356, 24.85], [3.881, 4.84, 23.091], [5.628, 7.606, 24.852], [9.131, 3.727, 23.378], [9.141, 3.46, 21.165], [7.382, 1.063, 24.477], [3.88, 10.089, 23.091], [6.18, 6.509, 14.018], [8.637, 1.924, 16.857], [5.63, 8.977, 23.38], [3.945, 1.833, 20.775], [7.376, 2.316, 22.894], [5.757, 3.435, 21.195], [9.162, 9.844, 19.654], [9.132, 5.165, 24.904], [9.157, 8.694, 21.272], [7.382, 4.842, 23.088], [7.742, 8.399, 19.163], [7.273, 1.722, 17.782], [8.89, 6.826, 14.798], [7.334, 3.085, 19.041], [1.787, 7.131, 17.129], [9.454, 8.991, 17.327], [0.713, 1.918, 17.057], [0.399, 8.372, 19.248], [1.964, 5.447, 15.203], [4.118, 3.266, 16.87], [3.917, 5.901, 19.029], [4.11, 9.394, 16.677], [7.573, 0.58, 19.111], [1.793, 10.208, 17.467], [5.66, 8.534, 21.25], [5.871, 7.515, 17.663], [9.544, 6.368, 17.762], [5.572, 6.068, 20.953], [7.297, 8.396, 17.387], [0.03, 7.63, 17.45], [2.493, 4.015, 17.374], [0.647, 3.403, 15.076], [5.32, 4.35, 17.417], [5.744, 1.923, 17.126], [4.072, 3.657, 15.282], [5.254, 5.329, 14.506], [7.761, 7.429, 15.867]]}, "structure_after_r2SCAN": {"cell_angstrom": [10.5, 10.5, 30.0], "elements": "Si O O Si Si O O O O Si O O O Si O Si O Si O O O O Si O Si Si Si Si O O Si O O O Si Si Si Si O O O O Si O O O Si O O O O O O O O Si O O O O O O O O O Si O Si O Si O Si O O O Hf O O Hf O Hf Hf Hf O O Hf Hf O Hf O O O Hf O Hf O O O O O Hf Hf O O Hf O Hf O O O O O O Hf Hf O O Hf O O O O O Hf O Hf O O O Hf O Hf O O O Hf Hf O O Hf O O O O V V O O O La O La V O O O O O O O O V V O O O O O V O", "tags": "01111010111010101101110001110011001101001000010100111111110111100010000121221121212121122221121111212221221111211112212212112222221221121211212111111111111111111111111111", "positions_angstrom": [[6.169, 8.598, 8.476], [0.765, 0.148, 11.288], [9.873, 3.11, 9.845], [9.903, 10.064, 10.705], [8.387, 3.845, 13.572], [3.147, 6.063, 6.716], [2.926, 5.369, 10.996], [7.966, 6.501, 5.973], [5.453, 8.152, 9.838], [8.244, 8.126, 12.065], [9.235, 2.496, 13.91], [3.481, 0.656, 8.136], [6.852, 3.811, 14.057], [1.668, 5.991, 7.407], [6.653, 8.232, 12.22], [1.436, 3.488, 6.107], [2.321, 9.5, 13.06], [1.819, 0.396, 12.474], [7.749, 8.847, 8.667], [4.261, 0.124, 19.06], [4.99, 1.158, 10.158], [1.627, 7.611, 11.32], [9.06, 3.06, 6.453], [9.16, 4.525, 7.097], [2.323, 1.757, 8.324], [10.122, 3.995, 11.186], [4.327, 4.963, 11.67], [1.669, 6.248, 10.46], [2.502, 4.258, 5.094], [5.231, 5.897, 5.316], [8.903, 7.921, 9.312], [8.709, 4.221, 12.004], [0.892, 1.212, 8.845], [1.892, 6.64, 8.886], [5.452, 7.584, 11.346], [0.365, 2.581, 13.781], [6.396, 6.218, 6.46], [3.972, -0.188, 17.446], [6.425, 4.864, 7.398], [9.197, 1.808, 7.486], [9.086, 7.485, 13.295], [5.918, 7.503, 7.316], [6.14, 3.351, 6.82], [2.119, 2.193, 6.771], [5.834, 2.175, 7.89], [2.906, 2.696, 9.532], [3.899, 4.96, 5.744], [4.106, 7.969, 12.092], [10.445, 3.09, 5.513], [4.702, 3.563, 6.072], [2.318, 6.912, 13.763], [2.998, 1.355, 11.899], [0.324, 5.372, 10.695], [0.626, 3.334, 12.33], [5.519, 5.953, 11.216], [3.849, 2.143, 10.772], [4.63, 3.422, 11.348], [9.065, 0.678, 9.887], [7.493, 2.953, 5.938], [4.268, 5.018, 13.312], [8.454, 7.247, 10.719], [10.176, 8.858, 9.646], [1.037, 1.106, 13.706], [9.209, 6.753, 8.304], [0.376, 6.528, 6.486], [5.028, 0.92, 8.555], [8.913, 9.582, 11.884], [9.854, 1.72, 8.969], [5.696, 10.062, 8.055], [9.309, 6.097, 6.856], [1.32, 4.409, 7.467], [2.576, 7.964, 12.615], [7.986, 9.602, 23.217], [1.11, 5.222, 19.576], [2.732, 1.866, 24.983], [6.236, 3.238, 23.508], [8.002, 5.25, 19.448], [4.54, 2.855, 19.476], [4.488, 5.821, 24.61], [2.638, 8.239, 21.392], [2.736, 3.236, 23.51], [4.417, 7.161, 17.486], [9.735, 8.488, 23.51], [6.233, 0.447, 21.084], [6.239, 4.676, 25.034], [7.883, 1.475, 20.957], [1.101, 6.708, 21.002], [7.984, 7.076, 23.026], [0.988, 5.823, 24.61], [0.983, 7.075, 23.026], [9.736, 7.118, 24.983], [3.982, 8.005, 19.271], [2.595, 9.484, 19.709], [6.238, 9.926, 25.033], [2.862, 4.204, 19.653], [9.682, 0.434, 21.234], [10.797, 6.947, 15.525], [0.858, 0.148, 19.4], [2.733, 7.116, 24.985], [0.885, 2.771, 19.179], [2.735, 8.487, 23.512], [7.988, 5.823, 24.61], [4.481, 7.075, 23.027], [3.882, 1.247, 16.699], [0.986, 0.574, 24.608], [0.986, 9.601, 23.22], [0.932, 1.595, 20.911], [9.751, 5.73, 21.166], [2.73, 0.45, 21.11], [9.167, 4.981, 14.498], [0.982, 1.824, 23.024], [4.686, 5.931, 15.814], [7.41, 9.536, 17.119], [9.786, 4.324, 19.734], [7.872, 6.802, 20.933], [9.736, 9.926, 25.034], [4.479, 1.824, 23.024], [6.217, 4.215, 19.588], [0.988, 4.352, 23.221], [2.737, 9.925, 25.034], [2.617, 2.987, 21.292], [6.233, 1.868, 24.979], [2.904, 5.678, 21.169], [4.556, 6.918, 20.908], [2.739, 4.675, 25.035], [4.486, 0.574, 24.608], [9.733, 1.868, 24.979], [4.486, 4.351, 23.22], [6.234, 7.117, 24.982], [9.736, 3.238, 23.508], [9.746, 3.011, 21.289], [7.987, 0.574, 24.606], [4.485, 9.6, 23.22], [6.525, 6.332, 14.006], [9.33, 1.601, 16.982], [6.235, 8.488, 23.509], [4.559, 1.421, 20.888], [7.982, 1.827, 23.023], [6.353, 2.991, 21.303], [9.752, 9.441, 19.786], [9.737, 4.676, 25.034], [9.783, 8.237, 21.383], [7.987, 4.353, 23.218], [8.276, 8.033, 19.315], [7.933, 1.385, 17.872], [9.302, 6.675, 14.809], [7.95, 2.722, 19.156], [2.306, 6.828, 17.187], [9.946, 8.637, 17.49], [1.315, 1.627, 17.138], [0.978, 7.976, 19.336], [2.387, 5.254, 15.231], [4.648, 2.97, 16.924], [4.484, 5.511, 19.152], [4.662, 9.017, 16.796], [8.214, 0.231, 19.208], [2.376, 9.924, 17.57], [6.251, 8.081, 21.381], [6.417, 7.131, 17.798], [10.125, 5.991, 17.831], [6.152, 5.628, 21.061], [7.825, 8.061, 17.547], [0.555, 7.289, 17.539], [3.018, 3.652, 17.478], [1.061, 3.241, 15.083], [5.849, 4.019, 17.519], [6.456, 1.649, 17.165], [4.549, 3.405, 15.349], [5.618, 5.135, 14.487], [8.204, 7.208, 15.927]]}, "run_times": ["melt and quench of 2 cells with the learned potential PET-MAD, 64 runs (170 atoms): 3,049 to 9,246 s each on 4 vCPUs (AMD EPYC).", "r²SCAN relaxation, 128 runs (170 atoms): 120 to 1,245 s each on 16 vCPUs (AMD EPYC, Intel Xeon).", "HSE06 single point, 4 runs (170 atoms): 857 to 1,393 s each on 16 vCPUs (AMD EPYC, Intel Xeon)."]}